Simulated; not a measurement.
{"formula": "Cu3Al", "space_group": "I4/mmm", "property": "Bader charges", "method": {"name": "r²SCAN, with Bader's analysis of the density", "program": "our DFT code", "known_error": "In our tests on over 100 crystals, our DFT code's and VASP's mean charges of an element differed by 0.01 e in the median, and by about 0.3 e at most, in perchlorates, where our DFT code's match a calculation with all the electrons."}, "notes": ["A Bader charge is not an oxidation state: in a salt it's usually smaller, and in an alloy it also counts how the atoms share the space.", "Our own script averages the atoms' charges, and gives any maximum of the density on a bond between two like atoms of a non-metal or metalloid to those atoms.", "Electrons between the atoms, as in an electride, count as an atom's unless the density has a maximum there."], "values": {"mean_charges_e": {"Cu": -0.55, "Al": 1.64}, "mean_basin_volumes_Å3": {"Cu": 13.7, "Al": 7.1}}, "structure": {"cell": {"a": 3.622, "c": 7.348}, "sites": [["Cu", "2a", 0, 0, 0], ["Cu", "4d", 0, 0.5, 0.25], ["Al", "2b", 0, 0, 0.5]], "relaxed_in": "r²SCAN", "starting_structure": "a calculated one from the Alexandria database"}, "ground_state": {"method": "r²SCAN", "program": "our DFT code", "energy_above_hull_meV_per_atom": 2, "magnetic_order": "none"}, "run_times": {"this_property": ["Our DFT code, r²SCAN single point with Bader charges (4 atoms, 4,500 k-points): 15 s on 4 vCPUs (AMD EPYC)."]}}